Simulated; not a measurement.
{"formula": "Dy2O2(SO4)", "space_group": "C2/c", "property": "dielectric response", "method": {"name": "r²SCAN perturbation theory, at 0 K", "program": "our DFT code", "known_error": "In our tests against measurements, in r²SCAN, electronic permittivities of main-group and closed-shell compounds were typically 4% too high (65 crystals), and static ones under 20 were 4% off (85, mostly measured at room temperature); in oxides with 4f in the core, three electronic ones were within 7% and four static ones under 30 were 1 to 22% off."}, "notes": ["The indices and the reflectance, at normal incidence, hold well below the gap and above the vibrations, and the polarisability is by Clausius and Mossotti's relation. A single permittivity is a mean over directions, and the single index and the reflectance follow from the mean electronic permittivity. The principal indices are listed lowest first, and the birefringence is their spread.", "Tensors have x along a and y in the plane of a and b, and a Born tensor is that of the atom at its site's listed position, with a row for each direction of the field. An element's sites are numbered in the structure's order.", "The listed frequencies are harmonic, at Γ and transverse, with each degenerate set given once. Stability away from Γ wasn't calculated.", "The remaining notes are on the crystal's structure and ground state.", "Dy is calculated as trivalent, with its 4f electrons held in the core, so their moment and levels are left out. Its PAW file is pslibrary's, regenerated with an added f projector that was set by agreement with VASP.", "The gap in r²SCAN is usually too narrow, but the 4f levels that are left out, above all Pr's and Tb's, can really lie inside a wide gap, and make the real one narrower still."], "structure": {"cell": {"a": 13.353, "b": 4.142, "c": 7.99, "beta": 107.94}, "sites": [["Dy", "8f", 0.1713, 0.0094, 0.0846], ["S", "4e", 0, 0.4449, 0.25], ["O", "8f", 0.0004, 0.2321, 0.4002], ["O", "8f", 0.0951, 0.3545, 0.7982], ["O", "8f", 0.2452, 0.481, 0.6229]], "relaxed_in": "r²SCAN", "starting_structure": "a calculated one from the Open Quantum Materials Database"}, "values": {"static_permittivity": 12.8, "electronic_permittivity": 3.54, "ionic_permittivity": 9.29, "refractive_index": 1.88, "principal_refractive_indices": [1.827, 1.904, 1.909], "birefringence": 0.082, "reflectance_below_the_gap": 0.093, "electronic_polarisability_Å3_per_formula_unit": 11.5, "static_permittivity_tensor": [[10.1, 0, -1.6], [0, 14.5, 0], [-1.6, 0, 13.8]], "electronic_permittivity_tensor": [[3.36, 0, -0.08], [0, 3.64, 0], [-0.08, 0, 3.6]], "born_charges_e": [{"site": "Dy", "mean": 3.85, "tensor": [[3.48, -0.04, -0.17], [-0.04, 4.06, -0.22], [-0.18, -0.01, 4.0]]}, {"site": "S", "mean": 3.89, "tensor": [[3.89, 0, 0.01], [0, 3.91, 0], [0.04, 0, 3.89]]}, {"site": "O1", "mean": -1.72, "tensor": [[-1.6, -0.23, 0.13], [-0.23, -1.62, 0.69], [0.12, 0.74, -1.94]]}, {"site": "O2", "mean": -1.67, "tensor": [[-2.02, 0.67, -0.26], [0.61, -1.61, 0.22], [-0.26, 0.24, -1.39]]}, {"site": "O3", "mean": -2.4, "tensor": [[-1.8, -0.1, 0.29], [-0.06, -2.79, -0.1], [0.29, 0, -2.63]]}], "infrared_active_frequencies_cm-1": [79, 103, 130, 131, 173, 178, 194, 214, 221, 324, 367, 412, 419, 470, 488, 494, 548, 597, 610, 649, 994, 1049, 1115, 1178], "permittivity_that_each_adds": [0.75, 0.69, 1.2, 1.45, 1.34, 0.09, 0.0, 0.15, 0.13, 1.02, 1.13, 0.22, 0.38, 0.0, 0.0, 0.22, 0.0, 0.05, 0.04, 0.04, 0.01, 0.14, 0.12, 0.11], "other_optical_frequencies_cm-1": [95, 111, 127, 131, 163, 172, 176, 193, 196, 197, 202, 271, 357, 384, 452, 482, 491, 501, 505, 531, 600, 642, 646, 1005, 1117, 1142, 1176], "highest_polar_longitudinal_frequency_cm-1": 1240}, "ground_state": {"method": "r²SCAN", "program": "our DFT code", "energy_above_hull_meV_per_atom": 0, "magnetic_order_without_4f_moments": "none"}, "notes_on_the_results": {"notes": ["Of the 9.29 that the ions add to the mean permittivity, 1.45 comes from the vibration at 131 cm⁻¹ (kinetic energy 45% O, 37% Dy and 19% S), 1.34 from that at 173 cm⁻¹ (57% O, 23% Dy and 20% S) and 1.20 from that at 130 cm⁻¹ (49% O, 35% Dy and 16% S). The lowest vibration that adds 0.1 or more is at 79 cm⁻¹ (77% Dy and 18% O), and adds 0.75. The polar vibrations' mean frequency, weighted by what each adds and taken over inverse squares, is 149 cm⁻¹.", "The lowest optical vibration's kinetic energy is 77% Dy and 18% O, and the highest one's 55% O and 45% S.", "The structure's symmetry forbids piezoelectricity."]}, "run_times": {"this_property": ["Our DFT code, r²SCAN DFPT Γ-point phonons, permittivity and Born charges with their ground state (18 atoms, 60 k-points): 71 s on one H100 GPU."]}}